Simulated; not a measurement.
{"formula": "La4Bi2AsS", "space_group": "Imma", "property": "optical response and colour of a metal", "method": {"name": "r²SCAN+rVV10", "program": "dft", "known_error": "In our tests on 21 metals, its reflectance near 633 nm missed the measured one by 4 percentage points in the median, but by 19 to 28 in copper, TiN and AuAl₂, and in an earlier test by 38 in VN."}, "notes": ["The spectrum is that of independent particles, without local fields or spin–orbit coupling. The free electrons' damping isn't calculated, but taken as 0.1 eV. The transitions between bands are smeared by 0.1 eV, and their lifetimes, which would smooth peaks and dips, are left out.", "A reflectance is a flat surface's at normal incidence, and the colour is that of its mirror reflection in daylight. They and ε are means over polarisations. The film is free-standing and has that mean ε, and the sunlight is AM1.5G. The sphere is far smaller than the wavelength, and a value for a range is a mean over photon energy.", "r²SCAN+rVV10 misplaces the f levels of La, so the transitions from or to them are unreliable.", "The lowest plasmon is taken as the first energy at which ε₁ rises through zero with an ε₂ under 2, or under 5 if that zero is sharp. The strongest peak of energy loss can lie far higher. Over 8 eV ε₁ often grazes zero, so the plasmon can be many eV wide, and another zero could have counted. Its energy hasn't been tested against measurement."], "values": {"unscreened_plasma_energy_of_free_electrons_eV": 2.72, "polarisation_of_plasmon_and_onset": "none, as they are those of the mean ε", "lowest_plasmon_eV": 10.39, "interband_onset_eV": null, "reflectance_percent": {"450 nm": 36, "550 nm": 33, "633 nm": 32, "650 nm": 32}, "permittivity_at_633_nm": {"ε1": 7.7, "ε2": 7.3}, "interband_ε2": {"0.5 eV": 4.9, "0.75 eV": 2.0, "1 eV": 2.3, "1.25 eV": 5.9, "1.5 eV": 8.1, "2 eV": 7.0, "3 eV": 10, "5 eV": 8.3}, "colour_CIELAB": {"L*": 64, "a*": -2, "b*": -4, "C*": 5}, "sunlight_absorbed_by_an_opaque_piece_percent": 65, "daylight_through_a_10_nm_film_percent": 45, "width_of_hyperbolic_range_eV": 0.0, "absorption_of_a_small_sphere_in_water_um2_per_um3": {"400 to 700 nm": 11, "700 to 1350 nm": 4.8}, "mean_interband_ε2_from_800_to_2500_nm": 4.2}, "structure": {"cell": {"a": 8.919, "b": 8.984, "c": 12.64}, "sites": [["La", "8h", 0, 0.0142, 0.7429], ["La", "8i", 0.2359, 0.25, 0.5072], ["Bi", "4a", 0, 0, 0], ["Bi", "4c", 0.25, 0.25, 0.25], ["As", "4d", 0.25, 0.25, 0.75], ["S", "4b", 0, 0, 0.5]], "relaxed_in": "r²SCAN+rVV10", "starting_structure": "a calculated one from the Alexandria database"}, "ground_state": {"method": "r²SCAN+rVV10", "program": "dft", "energy_above_hull_meV_per_atom": 48, "magnetic_order": "none"}, "notes_on_the_results": {"notes": ["The free electrons' plasma energy is 2.72 eV (2.7 along a, 2.8 along b and 2.7 along c). The mean ε₁ first rises through zero at 0.80 eV, but with an ε₂ of 3.3 that is too damped to count as a plasmon. With such a loss a zero counts only if its width is under a fifth of its energy, and this one's width is 0.17 eV, which depends on the assumed damping. The lowest zero that is sharp, or has little loss, is the plasmon at 10.39 eV.", "Up to 8 eV, the mean ε₂ of the transitions between bands has a local peak of 11 at 3.2 eV. It is already over 1 at 0.3 eV, the lowest energy that is looked at, so no onset is given. A clear window, in which it stays under 1 just above the plasmon, is looked for only where the plasmon lies under 5 eV.", "Between 0.5 and 5 eV, a small sphere of it in water absorbs with its most prominent peak at 0.73 eV, where its cross-section for each volume is 19 μm² per μm³ and ε is −3.1 + 3.9i for the polarisation that absorbs most. By 5 eV that cross-section has risen further, to 48. The sphere's plasmon needs ε₁ near −3.5 and a small ε₂.", "From 5.94 eV to 6.11 eV, ε₁ is negative for one polarisation and positive for another, and that is the widest of several such stretches. But to count as hyperbolic it has to be larger in size than ε₂ in both, and no such range is 0.05 eV wide. Within that stretch it comes nearest at 6.03 eV, where ε is 0.69 + 8.6i along a, −0.80 + 9.5i along b and −0.19 + 8.3i along c."]}, "run_times": {"this_property": ["r²SCAN+rVV10 single point with independent-particle optics (16 atoms, 5×5×5 k-mesh, 329 bands, k·p interpolation between the k-points): 1.8 min on 16 vCPUs (Intel Xeon)."]}}